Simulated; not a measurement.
{"formula": "Pt4AuSe8", "space_group": "F-43m", "property": "plasma frequency and Fermi velocity", "method": {"name": "r²SCAN", "program": "The DFT code and BoltzTraP2 26.3.1", "known_error": "In our tests on 28 metals, its plasma frequencies missed the measured ones by 13% in the median and were mostly too high, most of all in the magnets Fe and FeSn, at 1.7 and 2.6 times the measured."}, "notes": ["BoltzTraP2 interpolated the bands from 72 irreducible k-points. The sums over the Fermi surface are at 300 K, without spin–orbit coupling. The plasma frequency is Drude's, unscreened. All electrons are taken to have one mean free path λ, which isn't calculated. Correlations that make electrons heavier are left out."], "values": {"plasma_frequency_eV": 2.37, "rms_fermi_velocity_1e5_m_per_s": 3.29, "resistivity_times_mean_free_path_1e-16_ohm_m2": 31.8}, "structure": {"cell": {"a": 10.621}, "sites": [["Pt", "16e", 0.3775, 0.3775, 0.3775], ["Au", "4a", 0, 0, 0], ["Se", "16e", 0.1392, 0.1392, 0.1392], ["Se", "16e", 0.6136, 0.6136, 0.6136]], "relaxed_in": "r²SCAN", "starting_structure": "a calculated one from the Alexandria database"}, "ground_state": {"method": "r²SCAN", "program": "dft", "energy_above_hull_meV_per_atom": 58, "magnetic_order": "none"}, "notes_on_the_results": {"notes": ["On their own k-mesh, these sums have 0.46 states per eV and atom at the Fermi level."]}, "run_times": {"this_property": ["r²SCAN single point with band energies, 2 runs (13 atoms, 6×6×6 k-mesh): 45 s (bands at 16 k-points) and 59 s (bands at 35 k-points) on 4 vCPUs (Intel Xeon).", "r²SCAN single point with band energies, 3 runs (13 atoms, 6×6×6 k-mesh): from 22 s (bands at 72 k-points) to 88 s (bands at 320 k-points) on 16 vCPUs (Intel Xeon), summing to 3.3 min.", "BoltzTraP2, band interpolation and Boltzmann transport, 3 runs (13 atoms, 4 bands): from 3 s (16 irreducible k-points) to 4 s (72 irreducible k-points) on 4 vCPUs (Intel Xeon), summing to 10 s.", "Together these used 60 vCPU-minutes."]}}